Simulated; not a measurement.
{"series": "Exchange of hydroxide, oxide or water for C₂H₂O₄, to give W(VI) with n × oxalate, at a net charge of −1", "what_changes": "the number of ligands, n", "about": "These values are gathered from the members' own records, and the series may have further members that aren't given here. A pair of members is compared in the methods that have both. The methods disagree on it if two put it in opposite orders, each by more than any stated margin, and it's otherwise too close to tell if one is within that margin. Signs are counted likewise. A percentage is null where the mean size is within the margin. Agreement between methods doesn't show that they're right.", "quantities": [{"quantity": "log₁₀ K of exchange, with 12 outer waters", "methods_and_checks": ["Single points in def2-TZVPD and SMD water, with any CCSD(T) in a local approximation (DLPNO) and near its basis limit, on B3LYP-D4's structures and vibrations of the lowest forms that a learned potential proposed, at 25 °C. Any CCSD(T) has ωB97M-V's outer waters. All methods share their arrangements, which scatter by about 6 kJ/mol a solute, so small differences between members may be chance. We found too few measured constants of this sort to check it. As a rough guide, this is the check of our binding constants. Against 553 binding constants that were measured, or follow from measured constants, ωB97M-V's values with 12 outer waters were 2.5 powers of ten off on average (50% of their mean size), with a mean error of +1.8.", {"for": ["n = 1", "n = 2"], "about": "The local approximation can err more for a metal's oxo ions than for other species. On seven such reactions it was within 0.04 eV of canonical CCSD(T) for four, and off by 1.0, 2.2 and 2.3 powers of ten for the rest, the last being for HMnO₄'s pKa with no outer waters, which it puts at −2.0 against the canonical −4.3 (about 50% off)."}], "members": [{"member": "n = 1", "note": "[WO₃(OH)]⁻ + C₂H₂O₄ ⇌ [WO₂(C₂O₄)(OH)(H₂O)]⁻. Its record lists a doubt.", "ωB97M-V": 11.6, "PBE0-D3(BJ)": 8.6, "r²SCAN-D4": 10.2, "CCSD(T)": 10.5}, {"member": "n = 2", "note": "[WO₂(C₂O₄)(OH)(H₂O)]⁻ + C₂H₂O₄ ⇌ [WO₂(C₂HO₄)(C₂O₄)(H₂O)]⁻ + H₂O. Its record lists a doubt.", "ωB97M-V": -6.4, "PBE0-D3(BJ)": -8.1, "r²SCAN-D4": -8.4, "CCSD(T)": -5.4}, {"member": "n = 3", "note": "[WO₂(C₂HO₄)(C₂O₄)(H₂O)]⁻ + C₂H₂O₄ ⇌ [WO(C₂HO₄)(C₂O₄)₂(H₂O)]⁻ + H₂O. Its record lists a doubt.", "ωB97M-V": -0.1, "PBE0-D3(BJ)": -0.6, "r²SCAN-D4": 1.0}], "agreement": {"margin": 0.5, "all methods": {"on_each_member's_sign": {"agree": 2, "disagree": 1}, "on_each_pair's_order": {"agree": 3, "disagree": 0}}, "PBE0-D3(BJ) against ωB97M-V": {"on_each_member's_sign": {"agree": 2, "disagree": 0, "too_close_to_tell": 1}, "on_each_pair's_order": {"agree": 3, "disagree": 0}, "mean_difference": -1.73, "mean_absolute_difference_as_percent_of_the_mean_size": 28.7, "mean_absolute_difference_in_changes_between_members_as_percent_of_their_mean_size": 13.9}, "r²SCAN-D4 against ωB97M-V": {"on_each_member's_sign": {"agree": 2, "disagree": 0, "too_close_to_tell": 1}, "on_each_pair's_order": {"agree": 3, "disagree": 0}, "mean_difference": -0.767, "mean_absolute_difference_as_percent_of_the_mean_size": 24.9, "mean_absolute_difference_in_changes_between_members_as_percent_of_their_mean_size": 17.2}, "CCSD(T) against ωB97M-V": {"on_each_member's_sign": {"agree": 2, "disagree": 0}, "on_each_pair's_order": {"agree": 1, "disagree": 0}, "mean_difference": -0.05, "mean_absolute_difference_as_percent_of_the_mean_size": 11.7, "mean_absolute_difference_in_changes_between_members_as_percent_of_their_mean_size": 11.7}}}, {"quantity": "log₁₀ K of exchange, with no outer waters", "methods_and_checks": ["Single points in def2-TZVPD and SMD water, with any CCSD(T) in a local approximation (DLPNO) and near its basis limit, on B3LYP-D4's structures and vibrations of the lowest forms that a learned potential proposed, at 25 °C. Each species' form was chosen by ωB97M-V, allowing for outer waters, and so needn't be its lowest without them, or in another method. We found too few measured constants of this sort to check it. As a rough guide, this is the check of our binding constants. Against 553 binding constants that were measured, or follow from measured constants, ωB97M-V's values with no outer waters were 9.3 powers of ten off on average (185% of their mean size), with a mean error of +9.3.", {"for": ["n = 1", "n = 2"], "about": "The local approximation can err more for a metal's oxo ions than for other species. On seven such reactions it was within 0.04 eV of canonical CCSD(T) for four, and off by 1.0, 2.2 and 2.3 powers of ten for the rest, the last being for HMnO₄'s pKa with no outer waters, which it puts at −2.0 against the canonical −4.3 (about 50% off)."}], "members": [{"member": "n = 1", "note": "[WO₃(OH)]⁻ + C₂H₂O₄ ⇌ [WO₂(C₂O₄)(OH)(H₂O)]⁻. Its record lists a doubt.", "ωB97M-V": 10.6, "PBE0-D3(BJ)": 9.1, "r²SCAN-D4": 10.7, "LC-ωPBE-D3(BJ)": 10.6, "CCSD(T)": 9.5}, {"member": "n = 2", "note": "[WO₂(C₂O₄)(OH)(H₂O)]⁻ + C₂H₂O₄ ⇌ [WO₂(C₂HO₄)(C₂O₄)(H₂O)]⁻ + H₂O. Its record lists a doubt.", "ωB97M-V": -2.5, "PBE0-D3(BJ)": -2.3, "r²SCAN-D4": -2.3, "LC-ωPBE-D3(BJ)": -2.4, "CCSD(T)": -1.5}, {"member": "n = 3", "note": "[WO₂(C₂HO₄)(C₂O₄)(H₂O)]⁻ + C₂H₂O₄ ⇌ [WO(C₂HO₄)(C₂O₄)₂(H₂O)]⁻ + H₂O. Its record lists a doubt.", "ωB97M-V": -3.1, "PBE0-D3(BJ)": -4.3, "r²SCAN-D4": -2.4, "LC-ωPBE-D3(BJ)": -3.7}], "agreement": {"margin": 0.5, "all methods": {"on_each_member's_sign": {"agree": 3, "disagree": 0}, "on_each_pair's_order": {"agree": 2, "disagree": 0, "too_close_to_tell": 1}}, "PBE0-D3(BJ) against ωB97M-V": {"on_each_member's_sign": {"agree": 3, "disagree": 0}, "on_each_pair's_order": {"agree": 3, "disagree": 0}, "mean_difference": -0.833, "mean_absolute_difference_as_percent_of_the_mean_size": 17.9, "mean_absolute_difference_in_changes_between_members_as_percent_of_their_mean_size": 12.4}, "r²SCAN-D4 against ωB97M-V": {"on_each_member's_sign": {"agree": 3, "disagree": 0}, "on_each_pair's_order": {"agree": 2, "disagree": 0, "too_close_to_tell": 1}, "mean_difference": 0.333, "mean_absolute_difference_as_percent_of_the_mean_size": 6.2, "mean_absolute_difference_in_changes_between_members_as_percent_of_their_mean_size": 4.4}, "LC-ωPBE-D3(BJ) against ωB97M-V": {"on_each_member's_sign": {"agree": 3, "disagree": 0}, "on_each_pair's_order": {"agree": 3, "disagree": 0}, "mean_difference": -0.167, "mean_absolute_difference_as_percent_of_the_mean_size": 4.3, "mean_absolute_difference_in_changes_between_members_as_percent_of_their_mean_size": 5.1}, "CCSD(T) against ωB97M-V": {"on_each_member's_sign": {"agree": 2, "disagree": 0}, "on_each_pair's_order": {"agree": 1, "disagree": 0}, "mean_difference": -0.05, "mean_absolute_difference_as_percent_of_the_mean_size": 16.0, "mean_absolute_difference_in_changes_between_members_as_percent_of_their_mean_size": 16.0}}}, {"quantity": "the product's shortest bond from the centre to that ligand, in Å", "methods_and_checks": ["B3LYP-D4 in C-PCM water, with no outer waters. Each species' form was chosen by ωB97M-V, allowing for outer waters, and so needn't be its lowest without them, or in another method."], "members": [{"member": "n = 1", "note": "In [WO₂(C₂O₄)(OH)(H₂O)]⁻.", "B3LYP-D4": 2.07}, {"member": "n = 2", "note": "In [WO₂(C₂HO₄)(C₂O₄)(H₂O)]⁻.", "B3LYP-D4": 2.017}, {"member": "n = 3", "note": "In [WO(C₂HO₄)(C₂O₄)₂(H₂O)]⁻.", "B3LYP-D4": 2.036}]}]}